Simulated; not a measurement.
{"formula": "Cs3KCu2As2", "space_group": "Pm", "property": "electric field gradients and quadrupole couplings", "method": {"name": "r²SCAN+rVV10", "program": "dft", "known_error": "In our tests on 74 crystals, 83 quadrupole couplings of various elements lay typically 10% from the measured ones, and within 25% four times in five, though small ones can be far off."}, "notes": ["The gradients are for atoms at rest. Vzz is the tensor's principal value of largest size. A coupling is the size of eQVzz/h, for the isotope's tabulated quadrupole moment Q (Stone, IAEA, INDC(NDS)-0833, 2021). A site's number counts its element's sites in the structure's order."], "caution": "The crystal's structure or ground state is in some doubt; see the notes after the results.", "structure": {"cell": {"a": 6.254, "b": 6.167, "c": 7.125, "beta": 110.32}, "sites": [["Cs", "1a", 0, 0, 0], ["Cs", "1a", 0.3575, 0, 0.6806], ["Cs", "1b", 0.1023, 0.5, 0.3389], ["K", "1b", 0.7605, 0.5, 0.6531], ["Cu", "2c", 0.5516, 0.2432, 0.1785], ["As", "1a", 0.7583, 0, 0.4198], ["As", "1b", 0.3761, 0.5, 0.936]], "relaxed_in": "r²SCAN+rVV10", "starting_structure": "a calculated one from the Open Quantum Materials Database"}, "values": {"sites": {"Cs1": {"Vzz_1e21_V_per_m2": -8.85, "asymmetry": 0.38, "isotope": "133Cs", "quadrupole_coupling_size_MHz": 0.734, "highest_NQR_line_MHz": 0.155}, "Cs2": {"Vzz_1e21_V_per_m2": -3.49, "asymmetry": 0.42, "isotope": "133Cs", "quadrupole_coupling_size_MHz": 0.289, "highest_NQR_line_MHz": 0.061}, "Cs3": {"Vzz_1e21_V_per_m2": -7.87, "asymmetry": 0.17, "isotope": "133Cs", "quadrupole_coupling_size_MHz": 0.653, "highest_NQR_line_MHz": 0.14}, "K": {"Vzz_1e21_V_per_m2": 0.55, "asymmetry": 0.17, "isotope": "39K", "quadrupole_coupling_size_MHz": 0.795, "highest_NQR_line_MHz": 0.399}, "Cu": {"Vzz_1e21_V_per_m2": -9.5, "asymmetry": 0.11, "Vzz_axis": "towards a neighbouring As", "isotope": "63Cu", "quadrupole_coupling_size_MHz": 50.6, "highest_NQR_line_MHz": 25.3}, "As1": {"Vzz_1e21_V_per_m2": -2.67, "asymmetry": 0.25, "isotope": "75As", "quadrupole_coupling_size_MHz": 20.1, "highest_NQR_line_MHz": 10.1}, "As2": {"Vzz_1e21_V_per_m2": 3.81, "asymmetry": 0.22, "isotope": "75As", "quadrupole_coupling_size_MHz": 28.6, "highest_NQR_line_MHz": 14.4}}}, "ground_state": {"method": "r²SCAN+rVV10", "program": "dft", "energy_above_hull_meV_per_atom": 13, "magnetic_order": "none"}, "notes_on_the_results": {"notes": ["Among the atoms of Cu, Vzz lies along 2 different directions.", "By Löwdin's projections, Cu's d orbitals hold 9.77 electrons, and dxy + dx²−y² − (dxz + dyz)/2 − dz² is +0.12, with z along the axis of Vzz. These counts move charge from anions to cations, so they compare only between sites with like neighbours, and to about 0.03 electron. A positive imbalance makes Vzz more positive, but uneven p orbitals, which aren't counted, often outweigh it.", "The remaining notes are on the crystal's structure and ground state.", "The crystal's relaxation moved far from the starting structure.", "At its size, the gap in r²SCAN+rVV10 is typically 20 to 40% too narrow, by our tests, and can be under half the real one."]}, "run_times": {"this_property": ["r²SCAN+rVV10 single point with electric field gradients (8 atoms, 150 k-points): 91 s on 4 vCPUs (Intel Xeon).", "r²SCAN+rVV10 single point (8 atoms, 150 k-points): 48 s on 4 vCPUs (Intel Xeon).", "Together these used 9.3 vCPU-minutes."]}}